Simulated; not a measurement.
{"fragment": "TiBr4", "formula": "TiBr4", "face": "C49-TiSi₂(021)", "about": "Part of a network of reactions for the thermal atomic layer deposition of TiSi2 on itself. The slab was cut from the crystal at rev-vdW-DF2's lattice (a = 3.537, b = 13.585, c = 3.572 Å), and is 8.6 Å thick, with its lowest 56% of atoms held and Si outermost. In rev-vdW-DF2 it had the lowest surface energy, by only 0.1%, of 34 endings of 9 low-index faces that aren't polar, each in its smallest cell, at chemical potentials midway between those of the film's equilibria with its two neighbouring solids. In rev-vdW-DF2's tests of this slab with Cl, CO and an adatom, a finer k-mesh than the energies' moved an energy of adsorption by up to 0.010 eV (0.7%), a wider cell (where the site was the same) by 0.01 eV (0.8%), and more held layers by 0.04 eV (3.3%), where the percentages are of those energies' mean size. By rev-vdW-DF2's static energies this ending would take up more Si even at the film's Si-poor limit, so a lone fragment here binds to a face that would probably be partly covered. The solid TiSi2 of a cycle's reactions is the usual form, against which this one's static energy is -0.015 eV an atom in rev-vdW-DF2. The film is taken to be this form of the crystal, though it may grow in another, or be amorphous.", "method": "Plane-wave PAW DFT. rev-vdW-DF2 made the structures and vibrations, from starts that learned potentials proposed, and r²SCAN+rVV10, optB88-vdW and RPBE are single points on those structures. optB88-vdW is close kin to rev-vdW-DF2, so their agreement shows little, and RPBE has no dispersion, so it binds large fragments too weakly. A star marks what is adsorbed. Each fragment is alone in its cell on a clean face, where a film that grows is crowded and rough. Energies are electronic, with no zero-point energy unless they say so. The slab is Ti30Si60, with its lowest 50 atoms held, in a cell of 1.36 nm² by 27.5 Å, with a dipole correction. Its k-mesh is 2×2 shifted for structures and 3×3 for energies, which are extrapolated from a Gaussian smearing of 0.2 eV. Each energy had a search for lower electronic states. rev-vdW-DF2's also tested for a magnet, and the other methods have spin only where it found one. Free molecules and solids were relaxed in rev-vdW-DF2 too, in cells and meshes of their own, and each method has one cutoff for them and the slab. Atoms count as bonded within 1.22 times the sum of their covalent radii plus 0.1 Å, and hollows of different stacking aren't told apart. Wavenumbers are with the slab held still, so by the reduced mass the stretch of a bond to one of its atoms is too low, by up to about half where that atom is much the lighter.", "search": "The learned potential PET-MAD relaxed 112 starts, which were made by bringing the free molecule down onto the face, so a form that lies behind a barrier isn't among them. It then tried 96 changes to the lowest. Another learned potential relaxed 144 more starts. DFT relaxed 6 of the proposed structures. Its metal stayed off the slab. ", "known_errors": ["Against 9 binding energies of H, O and small molecules on Ru, Rh and Ir, derived from measurements, the mean absolute error was 0.33 eV (29% of the mean size) in rev-vdW-DF2, 0.49 (43%) in r²SCAN+rVV10, 0.33 (29%) in optB88-vdW and 0.29 (25%) in RPBE. In rev-vdW-DF2, all of them were too strong. RPBE's error is mostly that of NH₃ and two alkanes, which it binds too weakly or not at all. In rev-vdW-DF2, 7 differences between them of over 0.2 eV (0.61 on average) were 25% off, and 100% had the right sign. So rev-vdW-DF2 missed our pass mark (0.2 eV and 25%, with differences under 50% off and 85% right in sign). Trends between faces are barely tested. No measured case had a halogen, a precursor or a large ligand, or was on Mo or a compound.", "In all 26 whole reactions that were checked against tabulated enthalpies (of metal halides, carbonyls and RuO₄), all four methods put the way from the gaseous precursor to the film too far uphill, by a mean 1.6 to 1.9 eV a molecule (47% to 57% of the mean size). Their spread doesn't show this error, and how it's shared among the steps is unknown.", "A random 75 early fragments were searched again, about three times as hard and from another seed. In rev-vdW-DF2 that found a state over 0.1 eV lower (3% of a mean formation energy) in 6 of them, by at most 0.8 eV. The larger ones among them had had about 50 to 65 starts on PET-MAD, where later ones have 112."], "adsorption_energy_eV": {"reaction": "TiBr4(g) → TiBr4*", "rev-vdW-DF2": -0.54, "r²SCAN+rVV10": -0.53, "optB88-vdW": -0.66, "RPBE": 0.25, "range": "0.91 eV, 184% of their mean size (0.13 eV without RPBE)", "signs": "differ, but only by RPBE's"}, "formation_energy_eV": {"reaction": "Ti(solid) + 4 HBr(g) → TiBr4* + 2 H2(g)", "rev-vdW-DF2": -5.42, "r²SCAN+rVV10": -5.7, "optB88-vdW": -5.82, "RPBE": -4.51, "range": "1.31 eV, 24% of their mean size (0.40 eV without RPBE)", "signs": "agree"}, "desorption": {"about": "Whole, by detailed balance with an ideal gas, assuming that every collision sticks with no barrier, on 15 sites a nm². It may react sooner. The adsorbate's atoms vibrate harmonically on a rigid slab, with imaginary modes and those under 50 cm⁻¹ raised to that, which understates the entropy of what is loosely bound.", "°C": [200, 300, 400], "rev-vdW-DF2_zero_point_change_on_adsorbing_eV": 0.01, "free_energy_of_adsorption_at_10_Pa_eV": {"rev-vdW-DF2": [0.74, 0.99, 1.24], "r²SCAN+rVV10": [0.74, 0.99, 1.24], "optB88-vdW": [0.61, 0.86, 1.11]}, "log10_rate_constant_per_s": {"rev-vdW-DF2": [11.5, 12.3, 12.8], "r²SCAN+rVV10": [11.5, 12.3, 12.8], "optB88-vdW": [10.1, 11.2, 11.9], "range": [1.4, 1.1, 0.9]}, "unbound_at_this_structure_or_too_weakly_bound_for_a_rate_in": ["RPBE"]}, "in_rev-vdW-DF2": {"bonded": "no bond to the slab", "bonds_to_the_slab_Å": "none, and the nearest contact is 3.25 Å", "own_bonds_Å": {"Ti1–Br2": 2.34, "Ti1–Br3": 2.36, "Ti1–Br4": 2.33, "Ti1–Br5": 2.34}, "bader_charge_e": -0.14, "bader_charges_e": {"Ti1": 1.73, "Br2": -0.47, "Br3": -0.48, "Br4": -0.44, "Br5": -0.47}, "work_function_eV": {"clean": 4.95, "with_it": 5.07}, "largest_move_of_a_slab_atom_Å": 0.02, "wavenumbers_cm-1": "7 9 11 23 26 26 66 67 76 86 86 210 357 369 371", "structure_Å": "Ti1 0.00 0.00 3.71; Br2 2.15 -0.46 2.92; Br3 -1.49 -1.71 3.05; Br4 0.04 0.05 6.04; Br5 -0.74 2.07 2.92"}, "doubts": ["Some of these results are doubtful; see the notes after them."], "notes_on_the_results": {"doubts": ["In DFT 1 of its 6 starts didn't stay whole, and the lowest of those became TiBr3* + Br*, so this minimum may be a high and short-lived one, whose energy is no guide to how strongly the face binds it."]}, "run_times": ["a search for a fragment's poses with the learned potential PET-MAD (95 atoms): 540 s on 16 vCPUs (AMD EPYC).", "relaxations with a learned potential, and not DFT (95 atoms): 13 s on one shared H100.", "rev-vdW-DF2 relaxation of a slab, 8 runs (90 to 95 atoms): 52 to 503 s each on 16 vCPUs (AMD EPYC, Intel Xeon).", "rev-vdW-DF2 single point on a slab, with a search for lower electronic states, 3 runs (90 to 95 atoms): 22 to 534 s each on 16 vCPUs (AMD EPYC, Intel Xeon).", "r²SCAN+rVV10 single point on a slab, with a search for lower electronic states, 2 runs (90 to 95 atoms): 124 to 143 s each on 16 vCPUs (AMD EPYC).", "optB88-vdW single point on a slab, with a search for lower electronic states, 2 runs (90 to 95 atoms): 67 to 68 s each on 16 vCPUs (AMD EPYC, Intel Xeon).", "RPBE single point on a slab, with a search for lower electronic states, 2 runs (90 to 95 atoms): 38 to 49 s each on 16 vCPUs (AMD EPYC, Intel Xeon).", "rev-vdW-DF2 force constants of an adsorbate by finite differences in the DFT code (95 atoms): 372 s on 16 vCPUs (AMD EPYC)."]}